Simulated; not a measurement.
{"formula": "Ti9ZnBi2", "space_group": "P4/mmm", "property": "magnetic ground state among collinear orders", "method": {"name": "r²SCAN", "program": "dft", "known_error": "On metals with no moment on V to Ni or in an f shell in our tests, it told rightly whether a magnet has a net moment or is an antiferromagnet in 4 of 7, gave moments to 7 of 18 that have no magnetic order, and made weak magnets' moments several times too large. Its competing phases and elements may have used any of our builds. Put on one zero, their energies agreed within 0.13 meV per atom in nine of ten, but about one magnetic run in fifty ended in another state."}, "notes": ["The moments are spins alone, and a site's is that within a sphere whose radius is about 0.4 of its atom's shortest bond.", "A label such as Ti1 counts that element's sites, in the structure's order.", "The values with spin–orbit coupling rest on a further run, with no atom moved and the spins started along c. All the others leave it out.", "r²SCAN can give a metal moments that are too large, or that the real one lacks, and can choose the wrong order."], "caution": "Some of these results are doubtful; see the notes after them.", "structure": {"cell": {"a": 4.096, "c": 12.886}, "sites": [["Ti", "1a", 0, 0, 0], ["Ti", "2e", 0, 0.5, 0.5], ["Ti", "2g", 0, 0, 0.326], ["Ti", "4i", 0, 0.5, 0.1522], ["Zn", "1c", 0.5, 0.5, 0], ["Bi", "2h", 0.5, 0.5, 0.3274]], "relaxed_in": "r²SCAN", "starting_structure": "a calculated one from the Alexandria database"}, "values": {"magnetic_order": "antiferromagnetic", "kind_of_order_is_decided_in_this_method": true, "net_moment_μB_per_formula_unit": 0.0, "site_moments_μB": {"Ti1": [0.05, -0.05], "Ti2": [0.87, -0.87, 0.55, -0.55], "Ti3": [0.57, -0.57], "Ti4": [0.88, -0.88, 0.56, -0.56]}, "with_spin_orbit": {"sizes_of_spin_moments_μB": {"Ti": {"from": 0.04, "to": 0.89}}}, "without_it_on_the_same_k_points": {"sizes_of_spin_moments_μB": {"Ti": {"from": 0.04, "to": 0.88}}}, "list_of_orders": [{"order": "parallel spins (0.4 to 1.2 μB on Ti)", "energy_meV_per_magnetic_atom": 0}, {"order": "spins opposed in 1/4 of the Ti1–Ti4 pairs at 2.84 Å, half of the Ti2–Ti2 pairs at 2.94 Å, half of the Ti4–Ti4 pairs at 2.94 Å, 3/4 of the Ti3–Ti4 pairs at 2.99 Å and half of the Ti2–Ti4 pairs at 4.38 Å", "energy_meV_per_magnetic_atom": 0.4}, {"order": "spins opposed in half of the Ti2–Ti2 pairs at 2.94 Å (0.5 to 1.1 μB on only 5/9 of the Ti)", "energy_meV_per_magnetic_atom": 0.6}, {"order": "spins opposed in all of the Ti1–Ti4 pairs at 2.84 Å, none of the Ti2–Ti2 pairs at 2.94 Å, none of the Ti4–Ti4 pairs at 2.94 Å, all of the Ti3–Ti4 pairs at 2.99 Å and none of the Ti2–Ti4 pairs at 4.38 Å (0.2 to 0.7 μB on Ti)", "energy_meV_per_magnetic_atom": 13.3}]}, "ground_state": {"method": "r²SCAN", "program": "dft", "energy_above_hull_meV_per_atom": 57}, "notes_on_the_results": {"notes": ["By their coarse meshes of k-points, the list's energies can be several meV off.", "Spins are opposed in half of the Ti2–Ti2 pairs at 2.90 Å and in half of the Ti4–Ti4 pairs at 2.90 Å.", "This is the lowest state found from 17 collinear starts. The list's distances and energies, per magnetic atom, are from rougher runs with fewer k-points, on the structure relaxed from parallel spins. The order that ends lowest has half of Ti2–Ti2 at 2.94 Å, half of Ti4–Ti4 at 2.94 Å, 3/4 of Ti3–Ti4 at 2.99 Å and half of Ti2–Ti4 at 4.38 Å opposed. With the two compared states relaxed and with the full k-points, this state lies 5.8 meV per magnetic atom below parallel spins. The list leaves out further states, from +0.9 up. The atoms that count as magnetic here are 8/9 of the Ti.", "In its magnetic order, a distortion strains the crystal by up to 1.0% and shifts atoms by up to 0.05 Å, which is averaged out in the structure that is given."]}}